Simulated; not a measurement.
{"formula": "HfO2", "space_group": "I4_1/amd", "property": "infrared spectrum", "method": {"name": "r²SCAN, from the harmonic vibrations at Γ and the Born charges", "program": "dft", "known_error": "In our tests of r²SCAN on 200 measured infrared and Raman lines of 41 crystals, half of the frequencies were within 1.6% and nine in ten within 7%, soft ones worst, but no intensity was compared with a measurement."}, "notes": ["Only a few kinds of bond are examined in naming a mode's motion, so it may also stretch others.", "The lines are at their harmonic, transverse frequencies. Stability away from Γ wasn't calculated. Intensities are areas, averaged over directions and for a mole of the formula as it's written. A relative one has the largest as 100, and is null where symmetry forbids the line. Brackets give the direction of the field that is absorbed. Only the main shares of the kinetic energy are given.", "The values leave out spin–orbit coupling.", "The remaining notes are on the crystal's structure and ground state.", "The gap in r²SCAN is typically 20 to 30% too narrow, by our tests."], "structure": {"origin_choice": 2, "cell": {"a": 3.993, "c": 10.546}, "sites": [["Hf", "4a", 0, 0.75, 0.125], ["O", "8e", 0, 0.25, 0.0771]], "relaxed_in": "r²SCAN", "starting_structure": "a calculated one from the Open Quantum Materials Database"}, "values": {"infrared_active_lines": 3, "strongest_line_cm-1": 481, "its_intensity_km_per_mol": 2008, "total_intensity_km_per_mol": 3387, "highest_polar_longitudinal_frequency_cm-1": 772, "lines": [{"frequency_cm-1": 117, "symmetry": "Eg", "relative_intensity": null, "raman_active": true, "kinetic_energy": "Hf 89%"}, {"frequency_cm-1": 166, "symmetry": "Eg", "relative_intensity": null, "raman_active": true, "kinetic_energy": "O 90%"}, {"frequency_cm-1": 225, "symmetry": "B1g", "relative_intensity": null, "raman_active": true, "kinetic_energy": "Hf 100%"}, {"frequency_cm-1": 272, "symmetry": "Eu (⊥ c)", "relative_intensity": 25, "raman_active": false, "kinetic_energy": "O 90%"}, {"frequency_cm-1": 365, "symmetry": "A2u (∥ c)", "relative_intensity": 43, "raman_active": false, "kinetic_energy": "O 85%, Hf 15%", "motion": "stretches Hf–O"}, {"frequency_cm-1": 481, "symmetry": "Eu (⊥ c)", "relative_intensity": 100, "raman_active": false, "kinetic_energy": "O 95%", "motion": "stretches Hf–O"}, {"frequency_cm-1": 504, "symmetry": "B1g", "relative_intensity": null, "raman_active": true, "kinetic_energy": "O 100%", "motion": "stretches Hf–O"}, {"frequency_cm-1": 533, "symmetry": "A1g", "relative_intensity": null, "raman_active": true, "kinetic_energy": "O 100%", "motion": "stretches Hf–O"}, {"frequency_cm-1": 554, "symmetry": "B2u", "relative_intensity": null, "raman_active": false, "kinetic_energy": "O 100%", "motion": "stretches Hf–O"}, {"frequency_cm-1": 655, "symmetry": "Eg", "relative_intensity": null, "raman_active": true, "kinetic_energy": "O 99%", "motion": "stretches Hf–O"}]}, "ground_state": {"method": "r²SCAN", "program": "dft", "energy_above_hull_meV_per_atom": 33, "magnetic_order": "none"}, "notes_on_the_results": {"notes": ["By symmetry, the optical modes are A1g + 2B1g + 3Eg, seen in Raman spectra alone; A2u + 2Eu, seen in infrared spectra alone; and B2u, seen in neither.", "The Born charges, as means over directions and each element's atoms, are 5.10 for Hf and −2.55 for O. A line's dipole needn't follow from the mean Born charges, since their principal values run from −4.14 to −1.05 for O.", "The remaining notes are on the crystal's structure and ground state.", "The crystal lies 33 meV per atom above another structure of this formula, a measured one (COD 1528988) in space group P2_1/c."]}, "run_times": {"this_property": ["r²SCAN DFPT Γ-point phonons, permittivity and Born charges with their ground state (6 atoms, 128 k-points, further k-points of its own for the field's response): 34 s on 4 vCPUs (Intel Xeon)."]}}